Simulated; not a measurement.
{"material": "amorphous SiO₂/largely crystalline HfO₂ with an oxide layer of 50% Ge and 50% V, at 3.6×10¹⁴ cations/cm²", "family": "thinner and thicker dipole layers between amorphous silica and largely crystalline hafnia", "design": {"dopant": "V", "codopant": "Ge", "share": 50, "cations": 4}, "added_cations_1e14_per_cm2": {"Ge": 1.81, "V": 1.81}, "method": "Learned potentials made this structure. NEP89 quenched the two films, and PET-MAD relaxed them, and then, with every mass set to 25 u, melted the middle of the stack at 5000 K, held it at 3200 K for 4.5 ps, cooled it to 1400 K in 9 ps and then to 100 K, and relaxed it. r²SCAN at 500 eV (PAW, Γ point, dipole correction) then relaxed it for up to 12 steps, towards 0.12 eV/Å. Atoms tagged 0 stayed where the potentials put them, and those tagged 2 moved as one body. The undoped stacks' and crystalline oxides' values were calculated beforehand in the DFT code, with the same PAW files. A threshold shift is the vacuum step of a blank, which is the same stack with a layer of HfO₂, less this stack's. The blank's layer has as many cations as this one. What HSE06 adds to the blank is taken from a blank with eight. No cell was tested for whether bonds still join the silica to the hafnia.", "check_against_measurements": "At this dose the method failed its check. With La, Al and Y, mean shifts from the blank were 0.165 V off, where predicting no shift gives 0.166, though the three came out in the measured order. From the stack with no layer, which wasn't the check's zero, they were 0.05 V off. The measured values were interpolated or scaled from other doses, and the other elements and quantities are unchecked at this one. No measured shift was compared for Ge. No measured shift was compared for V.", "limits": "There is no silicon channel, gate metal or fixed charge, and the layer was put at the interface by hand. The potentials have no explicit long-range electrostatics. PET-MAD's energies favour large dipoles more than r²SCAN's do, so it probably exaggerates differences between layers. The slab's free faces can set its gap. The melt's height is fixed by an assumed volume for each oxide, which the added thickness mostly repeats.", "note": "This is one small glass. Its step scatters from glass to glass by 0.6 to 1.2 V, depending on the layer, so only the mean of many is a prediction. A state's shares are as the DFT code divides it among the atoms, and another division would give other shares.", "zero_of_the_shifts": "The blank only adds HfO₂ to HfO₂, which should shift nothing, yet its vacuum step lies 0.21 ± 0.05 V from that of the stack with no layer, for an unknown cause. So the zero of these shifts is unsure by about that much, and those from the blank were mostly more negative than the measured ones. This layer's mean shift is negative from the blank and positive from the stack with no layer, so the calculation doesn't show which way it moves a threshold.", "threshold_shift_of_all_cells_V": {"mean": -0.14, "standard_error": 0.072, "cells": 121, "mean_from_the_stack_with_no_layer": 0.063}, "r2SCAN": {"vacuum_step_hafnia_less_silica_eV": -0.094, "slab_gap_eV": 2.173, "highest_filled_state_shares": {"O": 0.95, "Si": 0.0, "Hf": 0.05, "V": 0.0, "Ge": 0.0}, "lowest_empty_state_shares": {"O": 0.27, "Si": 0.0, "Hf": 0.03, "V": 0.7, "Ge": 0.0}, "threshold_shift_V": -0.864, "largest_force_left_eV_per_angstrom": 0.321, "dopants": {"Ge": {"effective_coordination_number": 4.38, "oxygen_bond_angstrom": 1.817, "share_of_its_oxygens_on_Si": 0.4, "share_of_its_oxygens_on_Hf": 0.7}, "V": {"effective_coordination_number": 4.28, "oxygen_bond_angstrom": 1.749, "share_of_its_oxygens_on_Si": 0.0, "share_of_its_oxygens_on_Hf": 1.0}}, "Si_O_Si_bridges": 42, "oxygens_on_one_Si": 11, "O_O_bonds": 0}, "structure_from_the_learned_potentials": {"cell_angstrom": [10.5, 10.5, 28.0], "elements": "O O O Si O O Si Si O O O O O O Si O O Si Si O O O Si O O Si Si Si Si O O O Si Si O O O O O O O O O Si O Si O O O O O O Si Si Si O Si O Si O Si O O Si O Si Si O O O O O O O Hf O O O Hf O O O Hf O O O O Hf Hf Hf O Hf Hf Hf O Hf Hf O Hf O Hf Hf O O O Hf Hf O O O O O Hf O O O Hf O O O Hf Hf O Hf O Hf Hf O O O O O O O O O Hf O O O O O O O V O O O V Ge O Ge O O O O O", "tags": "0010101110110011100001100000111101010111100011001100110001111111000011002121222112111212221121211121112122122111121222122221211111122211222212121111111111111", "positions_angstrom": [[1.993, 1.491, 8.894], [4.124, 2.274, 7.498], [1.526, 9.652, 12.301], [9.264, 4.665, 5.973], [8.802, 9.491, 10.507], [5.684, 2.677, 5.466], [4.504, 9.521, 9.482], [1.569, 3.757, 13.462], [7.738, 1.185, 9.928], [8.797, 4.752, 7.528], [5.25, 7.937, 12.112], [1.03, 5.867, 9.924], [2.145, 7.383, 7.958], [10.11, 0.345, 8.65], [5.268, 4.182, 9.971], [8.917, 8.07, 12.74], [3.779, 3.592, 9.582], [0.971, 0.713, 7.887], [4.201, 2.12, 5.892], [4.209, 0.537, 5.53], [8.827, 8.846, 5.983], [8.516, 3.55, 9.955], [8.617, 0.022, 9.258], [0.707, 1.694, 6.604], [6.186, 9.282, 5.962], [2.077, 8.446, 6.725], [9.853, 7.606, 6.293], [4.667, 9.713, 6.35], [3.973, 10.327, 14.988], [7.862, 4.867, 16.703], [0.293, 2.915, 12.993], [6.391, 4.585, 8.845], [0.854, 7.152, 8.922], [7.575, 2.503, 10.841], [7.365, 2.613, 7.597], [6.44, 9.993, 17.148], [4.688, 10.034, 7.939], [2.976, 9.682, 10.028], [0.651, 6.961, 12.417], [0.781, 8.373, 10.013], [2.837, 7.281, 11.25], [10.065, 7.369, 7.919], [2.804, 2.816, 5.319], [7.881, 3.848, 8.515], [5.318, 10.171, 10.75], [5.591, 9.555, 12.272], [1.689, 9.894, 7.33], [1.978, 3.761, 7.596], [6.037, 3.063, 10.863], [4.887, 5.55, 10.82], [3.549, 8.567, 6.05], [7.71, 10.076, 7.986], [1.945, 8.916, 10.981], [1.559, 6.081, 11.462], [2.926, 2.761, 8.464], [8.186, 3.61, 5.3], [1.425, 3.113, 6.21], [4.798, 7.902, 9.535], [8.65, 9.538, 12.135], [7.132, 9.89, 12.554], [4.55, 7.103, 10.922], [8.057, 2.258, 12.308], [4.776, 10.061, 13.571], [10.125, 7.425, 13.597], [9.304, 6.249, 5.556], [7.235, 2.443, 5.975], [7.643, 9.903, 6.376], [7.726, 0.898, 5.684], [2.004, 4.762, 12.201], [0.282, 8.568, 14.595], [0.268, 4.088, 5.64], [0.856, 7.983, 5.741], [8.34, 4.765, 22.647], [0.08, 0.963, 15.036], [1.796, 3.012, 22.271], [9.51, 1.32, 18.989], [8.338, 1.265, 22.643], [0.324, 10.013, 20.886], [9.711, 8.262, 21.173], [7.036, 1.307, 18.845], [8.641, 3.949, 14.559], [0.322, 3.014, 20.884], [9.921, 5.167, 16.122], [2.936, 2.963, 13.813], [9.387, 4.869, 19.02], [3.047, 10.02, 20.688], [4.312, 8.418, 18.787], [1.797, 10.013, 22.274], [1.797, 6.511, 22.267], [7.047, 6.512, 22.275], [5.799, 6.844, 16.996], [0.195, 1.216, 17.239], [4.463, 8.265, 21.17], [2.689, 9.908, 18.641], [3.091, 8.265, 22.64], [8.052, 10.065, 18.585], [8.052, 6.427, 18.583], [3.445, 5.288, 16.705], [7.044, 3.012, 22.272], [4.267, 0.748, 18.926], [8.246, 3.175, 18.548], [0.134, 8.252, 17.39], [0.648, 1.264, 22.7], [9.657, 0.081, 12.921], [3.091, 4.762, 22.638], [9.71, 1.263, 21.172], [5.388, 4.806, 17.517], [5.9, 8.266, 22.7], [5.573, 3.012, 20.882], [4.363, 1.252, 15.709], [9.486, 8.272, 19.072], [1.678, 1.275, 18.969], [5.485, 1.304, 17.492], [3.049, 6.514, 20.684], [7.395, 1.909, 15.117], [5.575, 6.514, 20.885], [4.458, 1.262, 21.172], [0.65, 4.766, 22.697], [5.49, 4.095, 15.348], [8.298, 10.013, 20.689], [7.046, 10.013, 22.272], [9.709, 4.763, 21.172], [8.341, 8.263, 22.645], [3.171, 3.469, 15.723], [0.65, 8.26, 22.698], [2.487, 6.066, 18.424], [9.209, 2.088, 13.875], [4.249, 5.183, 19.095], [4.291, 9.191, 16.201], [1.383, 9.972, 17.138], [6.572, 3.01, 17.258], [8.297, 6.513, 20.689], [0.325, 6.512, 20.878], [5.899, 4.763, 22.697], [9.372, 10.022, 17.102], [9.624, 2.989, 16.963], [4.462, 4.763, 21.168], [5.897, 1.262, 22.698], [3.044, 3.008, 20.685], [3.09, 1.264, 22.648], [6.915, 8.255, 18.715], [8.295, 3.016, 20.688], [9.728, 6.19, 14.463], [5.577, 10.014, 20.879], [7.172, 3.554, 15.501], [1.307, 4.423, 14.956], [6.811, 4.859, 18.992], [1.848, 2.529, 16.876], [5.496, 8.434, 17.507], [2.495, 2.836, 18.688], [0.924, 6.327, 17.031], [0.8, 10.161, 13.968], [2.42, 10.324, 14.628], [1.754, 8.055, 18.728], [1.652, 4.353, 18.883], [4.118, 3.006, 17.777], [9.064, 6.972, 16.92]]}, "structure_after_r2SCAN": {"cell_angstrom": [10.5, 10.5, 28.0], "elements": "O O O Si O O Si Si O O O O O O Si O O Si Si O O O Si O O Si Si Si Si O O O Si Si O O O O O O O O O Si O Si O O O O O O Si Si Si O Si O Si O Si O O Si O Si Si O O O O O O O Hf O O O Hf O O O Hf O O O O Hf Hf Hf O Hf Hf Hf O Hf Hf O Hf O Hf Hf O O O Hf Hf O O O O O Hf O O O Hf O O O Hf Hf O Hf O Hf Hf O O O O O O O O O Hf O O O O O O O V O O O V Ge O Ge O O O O O", "tags": "0010101110110011100001100000111101010111100011001100110001111111000011002121222112111212221121211121112122122111121222122221211111122211222212121111111111111", "positions_angstrom": [[1.993, 1.491, 8.894], [4.124, 2.274, 7.498], [1.822, 9.513, 12.245], [9.264, 4.665, 5.973], [8.817, 9.301, 10.379], [5.684, 2.677, 5.466], [4.62, 9.451, 9.454], [1.86, 3.467, 13.158], [7.778, 1.096, 9.927], [8.797, 4.752, 7.528], [5.389, 7.797, 12.023], [1.053, 5.813, 9.828], [2.145, 7.383, 7.958], [10.11, 0.345, 8.65], [5.305, 4.096, 9.96], [9.099, 7.822, 12.603], [3.801, 3.555, 9.583], [0.971, 0.713, 7.887], [4.201, 2.12, 5.892], [4.209, 0.537, 5.53], [8.827, 8.846, 5.983], [8.542, 3.5, 9.923], [8.644, -0.051, 9.245], [0.707, 1.694, 6.604], [6.186, 9.282, 5.962], [2.077, 8.446, 6.725], [9.853, 7.606, 6.293], [4.667, 9.713, 6.35], [4.171, 10.352, 14.871], [8.262, 4.446, 16.515], [0.643, 2.564, 12.641], [6.403, 4.566, 8.836], [0.854, 7.152, 8.922], [7.631, 2.428, 10.8], [7.365, 2.613, 7.597], [6.902, 9.414, 16.89], [4.688, 10.034, 7.939], [3.083, 9.574, 9.94], [0.911, 6.873, 12.301], [0.831, 8.35, 10.017], [2.972, 7.169, 11.064], [10.065, 7.369, 7.919], [2.804, 2.816, 5.319], [7.881, 3.848, 8.515], [5.427, 10.064, 10.74], [5.758, 9.395, 12.225], [1.689, 9.894, 7.33], [1.978, 3.761, 7.596], [6.09, 2.976, 10.824], [4.972, 5.46, 10.803], [3.549, 8.567, 6.05], [7.71, 10.076, 7.986], [2.1, 8.776, 10.903], [1.715, 5.941, 11.317], [2.926, 2.761, 8.464], [8.186, 3.61, 5.3], [1.425, 3.113, 6.21], [4.954, 7.835, 9.443], [8.798, 9.292, 12.014], [7.308, 9.669, 12.494], [4.689, 7.013, 10.815], [8.191, 2.166, 12.223], [4.988, 9.819, 13.562], [10.322, 7.202, 13.462], [9.304, 6.249, 5.556], [7.235, 2.443, 5.975], [7.643, 9.903, 6.376], [7.726, 0.898, 5.684], [2.181, 4.601, 11.973], [0.515, 8.321, 14.465], [0.268, 4.088, 5.64], [0.856, 7.983, 5.741], [8.79, 4.327, 22.354], [0.318, 0.695, 14.828], [2.246, 2.575, 21.978], [9.913, 0.847, 18.717], [8.788, 0.828, 22.35], [0.774, 9.576, 20.593], [10.161, 7.825, 20.879], [7.424, 0.858, 18.429], [9.088, 3.625, 14.362], [0.772, 2.577, 20.591], [10.312, 4.776, 15.845], [3.281, 2.768, 13.441], [9.832, 4.413, 18.728], [3.497, 9.582, 20.395], [4.785, 8.012, 18.581], [2.246, 9.576, 21.98], [2.247, 6.074, 21.974], [7.497, 6.075, 21.982], [6.291, 6.459, 16.761], [0.61, 0.843, 16.986], [4.912, 7.827, 20.876], [3.186, 9.515, 18.26], [3.541, 7.828, 22.346], [8.56, 9.673, 18.311], [8.534, 5.896, 18.327], [3.883, 4.891, 16.401], [7.493, 2.575, 21.979], [4.724, 0.418, 18.723], [8.584, 2.725, 18.251], [0.573, 7.847, 17.091], [1.098, 0.826, 22.406], [9.868, -0.184, 12.696], [3.541, 4.325, 22.345], [10.16, 0.826, 20.879], [5.8, 4.372, 17.234], [6.349, 7.829, 22.407], [6.022, 2.574, 20.588], [4.738, 1.326, 15.274], [9.958, 7.875, 18.78], [2.129, 0.867, 18.654], [5.794, 0.802, 17.158], [3.499, 6.077, 20.39], [7.789, 1.545, 14.809], [6.025, 6.077, 20.592], [4.908, 0.825, 20.879], [1.1, 4.328, 22.404], [6.017, 3.85, 14.988], [8.748, 9.576, 20.395], [7.496, 9.576, 21.979], [10.158, 4.326, 20.879], [8.791, 7.826, 22.352], [3.508, 3.111, 15.411], [1.1, 7.823, 22.405], [2.91, 5.658, 18.141], [9.55, 1.805, 13.589], [4.68, 4.787, 18.794], [4.453, 9.649, 16.37], [1.741, 9.582, 16.874], [6.917, 2.569, 16.908], [8.747, 6.076, 20.396], [0.775, 6.075, 20.585], [6.348, 4.326, 22.403], [9.777, 9.615, 16.79], [9.972, 2.57, 16.722], [4.912, 4.325, 20.874], [6.346, 0.825, 22.405], [3.494, 2.571, 20.392], [3.539, 0.827, 22.354], [7.41, 7.761, 18.698], [8.744, 2.579, 20.395], [10.021, 5.889, 14.236], [6.027, 9.577, 20.586], [7.575, 3.178, 15.245], [1.558, 4.04, 14.676], [7.221, 4.371, 18.741], [2.224, 2.149, 16.562], [6.176, 7.945, 17.548], [2.941, 2.434, 18.436], [1.345, 5.917, 16.732], [1.054, 9.912, 13.835], [2.642, 10.262, 14.501], [2.256, 7.654, 18.365], [2.084, 3.944, 18.6], [4.526, 2.593, 17.513], [9.468, 6.562, 16.675]]}, "run_times": ["melt and quench of 2 cells with the learned potential PET-MAD, 64 runs (157 atoms): 1,964 to 4,456 s each on 4 vCPUs (AMD EPYC, Intel Xeon).", "r²SCAN relaxation, 128 runs (157 atoms): 90 to 927 s each on 16 vCPUs (AMD EPYC, Intel Xeon).", "HSE06 single point, 4 runs (157 atoms): 409 to 701 s each on 16 vCPUs (AMD EPYC)."]}